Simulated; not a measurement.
{"formula": "La2Rh3IrGe4", "space_group": "P-4m2", "property": "electric field gradients and quadrupole couplings", "method": {"name": "r²SCAN", "program": "dft", "known_error": "These runs use's own PAW data, which differ from the ground state's."}, "notes": ["The gradients are for atoms at rest. Vzz is the tensor's principal value of largest size. A coupling is the size of eQVzz/h, for the isotope's tabulated quadrupole moment Q (Stone, IAEA, INDC(NDS)-0833, 2021). A site's number counts its element's sites in the structure's order.", "Spin–orbit coupling is left out, which can move the gradients at and beside Ir. In our tests it moved some heavy elements' by next to nothing, and Bi's in Bi₂Se₃ by over half."], "caution": "Some of these results are doubtful; see the notes after them.", "structure": {"cell": {"a": 4.289, "c": 10.115}, "sites": [["La", "2g", 0, 0.5, 0.2563], ["Rh", "1a", 0, 0, 0], ["Rh", "2g", 0, 0.5, 0.6256], ["Ir", "1b", 0.5, 0.5, 0], ["Ge", "1c", 0.5, 0.5, 0.5], ["Ge", "1d", 0, 0, 0.5], ["Ge", "2g", 0, 0.5, 0.8714]], "relaxed_in": "r²SCAN", "starting_structure": "a calculated one from the Alexandria database"}, "values": {"sites": {"La": {"Vzz_1e21_V_per_m2": 2.58, "asymmetry": 0.48, "isotope": "139La", "quadrupole_coupling_size_MHz": 12.8, "highest_NQR_line_MHz": 2.69}, "Rh1": {"Vzz_1e21_V_per_m2": 0.38, "asymmetry": 0.0}, "Rh2": {"Vzz_1e21_V_per_m2": -2.93, "asymmetry": 0.16}, "Ir": {"Vzz_1e21_V_per_m2": 5.37, "asymmetry": 0.0, "Vzz_axis": "along c", "isotope": "191Ir", "quadrupole_coupling_size_MHz": 106, "highest_NQR_line_MHz": 53.0}, "Ge1": {"Vzz_1e21_V_per_m2": -7.76, "asymmetry": 0.0, "isotope": "73Ge", "quadrupole_coupling_size_MHz": 36.8, "highest_NQR_line_MHz": 6.13}, "Ge2": {"Vzz_1e21_V_per_m2": -7.73, "asymmetry": 0.0, "isotope": "73Ge", "quadrupole_coupling_size_MHz": 36.6, "highest_NQR_line_MHz": 6.11}, "Ge3": {"Vzz_1e21_V_per_m2": -4.42, "asymmetry": 0.38, "isotope": "73Ge", "quadrupole_coupling_size_MHz": 21.0, "highest_NQR_line_MHz": 3.45}}}, "ground_state": {"method": "r²SCAN", "program": "dft", "energy_above_hull_meV_per_atom": 19, "magnetic_order": "none"}, "notes_on_the_results": {"notes": ["By Löwdin's projections in the DFT code, Ir's d orbitals hold 8.06 electrons, and dxy + dx²−y² − (dxz + dyz)/2 − dz² is −0.18, with z along the axis of Vzz. These counts move charge from anions to cations, so they compare only between sites with like neighbours, and to about 0.03 electron. A positive imbalance makes Vzz more positive, but uneven p orbitals, which aren't counted, often outweigh it.", "The gradient at Ir is less sure than the known error says.", "At La, Rh1, Rh2, Ge1, Ge2 and Ge3, a coarser mesh of k-points may change the gradient by up to a quarter, or by 0.04 × 10²¹ V/m² where it is small.", "The remaining notes are on the crystal's structure and ground state.", "Another structure of this formula, one from the Materials Project in space group P-4m2 too but with its atoms arranged differently, lies 19 meV per atom below the crystal."]}, "run_times": {"this_property": ["r²SCAN single point with electric field gradients (10 atoms, 2,250 k-points): 3.4 min on 4 vCPUs (Intel Xeon).", "r²SCAN single point with electric field gradients on a coarser k-mesh as a check (10 atoms, 968 k-points): 50 s on 4 vCPUs (Intel Xeon).", "r²SCAN single point (10 atoms, 486 k-points): 54 s on 4 vCPUs (AMD EPYC).", "Together these used 20 vCPU-minutes."]}}